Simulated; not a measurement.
{"formula": "Ti5S8", "space_group": "Cm", "property": "relaxed structure and formation energy", "method": {"name": "r²SCAN+rVV10", "program": "dft", "known_error": "On layered crystals in our tests, it missed measured formation enthalpies by 0.08 eV per atom and volumes by 1.9% on average. Its competing phases and elements may have used any of our builds. Put on one zero, their energies agreed within 0.13 meV per atom in nine of ten, but about one magnetic run in fifty ended in another state."}, "notes": ["A learned potential took the relaxation's first steps, and DFT finished it. No distortion of lower symmetry was looked for, except any that an order of spins or orbitals brings, so the crystal may be unstable against one.", "The hull is built from a list of measured and predicted phases of these elements, in the same method. Most of those were relaxed by a learned potential and then loosely by DFT, which in a few left the potential's cell as it was.", "In our tests the cohesive energies of 22 transition metals missed by 0.4 eV per atom on average, and a compound carries its elements' errors in proportion.", "The states at the Fermi level are averaged over about 0.1 eV.", "A label such as Ti1 counts that element's sites, in the structure's order.", "The formation energy is relative to ω-Ti (lower in r²SCAN+rVV10 than its usual form) and orthorhombic S₈.", "The relaxed crystal is itself among the listed phases, one from the Materials Project.", "Without a U, r²SCAN+rVV10 can turn an insulating sulfide or selenide with moments into a metal, as r²SCAN did GaV₄S₈ in our tests, though most such metals had no gap in HSE06 either."], "caution": "Some of these results are doubtful; see the notes after them.", "structure": {"cell": {"a": 23.906, "b": 3.416, "c": 5.927, "beta": 103.83}, "sites": [["Ti", "2a", 0, 0, 0], ["Ti", "2a", 0.1201, 0, 0.4598], ["Ti", "2a", 0.2535, 0, 0.5898], ["Ti", "2a", 0.5038, 0, 0.5039], ["Ti", "2a", 0.7525, 0, 0.1034], ["S", "2a", 0.0654, 0, 0.7435], ["S", "2a", 0.1888, 0, 0.2016], ["S", "2a", 0.3107, 0, 0.9859], ["S", "2a", 0.4411, 0, 0.7774], ["S", "2a", 0.5653, 0, 0.2224], ["S", "2a", 0.6876, 0, 0.6989], ["S", "2a", 0.8136, 0, 0.4874], ["S", "2a", 0.943, 0, 0.2826]], "relaxed_in": "r²SCAN+rVV10", "before_relaxation": {"source": "a calculated one from the Alexandria database", "space_group": "Cm", "cell": {"a": 24.939, "b": 3.422, "c": 5.93, "beta": 102.82}, "sites": [["Ti", "2a", 0, 0, 0], ["Ti", "2a", 0.1146, 0, 0.4556], ["Ti", "2a", 0.2432, 0, 0.5809], ["Ti", "2a", 0.5029, 0, 0.5072], ["Ti", "2a", 0.7429, 0, 0.0944], ["S", "2a", 0.063, 0, 0.7425], ["S", "2a", 0.1814, 0, 0.1961], ["S", "2a", 0.2988, 0, 0.9722], ["S", "2a", 0.4429, 0, 0.785], ["S", "2a", 0.5633, 0, 0.2227], ["S", "2a", 0.6797, 0, 0.6935], ["S", "2a", 0.8014, 0, 0.4752], ["S", "2a", 0.945, 0, 0.2891]]}}, "values": {"formation_energy_eV_per_atom": -1.594, "energy_above_hull_meV_per_atom": 41, "cohesive_energy_eV_per_atom": 5.38, "band_gap_eV": 0.0, "states_at_fermi_level_per_eV_per_atom": 0.47, "unenhanced_sommerfeld_coefficient_mJ_per_K2_per_mol_of_atoms": 1.1, "density_g_per_cm3": 3.5, "volume_Å3_per_atom": 18.08, "magnetic_order": "antiferromagnetic", "kind_of_order_is_decided_in_this_method": true, "net_moment_μB_per_formula_unit": 0.0, "dimensions_of_bonding": 2, "is_polar": true, "nearest_neighbours_Å": {"Ti–S": 2.37}, "neighbours": {"Ti1, Ti4 and Ti5": "6 S at 2.39 to 2.53 Å [TiS₆ octahedron, angles 85 to 93°]", "Ti2 and Ti3": "6 S at 2.37 to 2.54 Å and 1 Ti at 3.09 Å [TiS₆ octahedron, angles 85 to 96°]", "S1": "4 Ti (1 at 2.37, 1 at 2.43 and 2 at 2.47 Å)", "S2": "4 Ti (3 at 2.45 and 1 at 2.50 Å)", "S3, S4, S7 and S8": "3 Ti at 2.39 to 2.46 Å", "S5": "5 Ti (2 at 2.39 and 3 at 2.47 Å)", "S6": "5 Ti (2 at 2.51, 1 at 2.53 and 2 at 2.54 Å)"}, "lowest_mixture_of_other_formulas": [{"formula": "Ti2S3", "space_group": "Cc", "share_of_atoms": 0.513, "formation_energy_eV_per_atom": -1.67, "structure_is_by_analogy": true}, {"formula": "Ti7S12", "space_group": "P-1", "share_of_atoms": 0.487, "formation_energy_eV_per_atom": -1.599, "structure_is_from": "the Materials Project"}], "energy_above_that_mixture_meV_per_atom": 41}, "notes_on_the_results": {"notes": ["Through its 6 S, each Ti shares a face with 0 to 1 Ti, edges with 5 to 8 Ti, and corners with 0 to 9 Ti (Ti–S–Ti 132 to 174°).", "The strongest bonds, judged by their lengths, form layers, and the shortest contact between those is S–S at 3.56 Å.", "Another structure of this formula, one from the Materials Project in space group C2/m, lies 38 meV per atom below the crystal. That structure has a formation energy of −1.632 eV per atom and 17.9 Å³ per atom, and is listed with 13 atoms in its primitive cell. On its own mesh of k-points, that structure's gap is zero in r²SCAN+rVV10.", "Only some starts reach its moments, and DFT often gives such a metal moments that the real one lacks, so this one's may not be real."]}, "run_times": {"relaxation_and_ground_state": ["The learned potential PET-MAD, first guess at the structure, which DFT may not use (13 atoms): 10 s on 4 vCPUs (Intel Xeon).", "r²SCAN+rVV10 single point, 2 runs (13 atoms, 49 k-points, spin-polarised): 26 to 28 s each on 4 vCPUs (AMD EPYC).", "r²SCAN+rVV10 single point, 19 runs (light settings): from 9 s (13 atoms, 160 k-points) to 2.5 min (52 atoms, 60 k-points, spin-polarised) on 16 vCPUs (AMD EPYC), summing to 12 min.", "r²SCAN+rVV10 relaxation, 12 runs (spin-polarised): from 56 s (13 atoms, 405 k-points, 4 steps) to 3.6 min (13 atoms, 192 k-points, 16 steps) on 16 vCPUs (AMD EPYC), summing to 23 min.", "r²SCAN+rVV10 single point with band energies (26 atoms, 240 k-points, bands at 274 k-points, spin-polarised): 4.7 min on 16 vCPUs (AMD EPYC).", "Together these used 11 vCPU-hours."]}}